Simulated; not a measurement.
{"formula": "Ca4PtBiO", "space_group": "I4mm", "property": "optical response and colour of a metal", "method": {"name": "r²SCAN+rVV10", "program": "dft", "known_error": "In our tests on 21 metals, its reflectance near 633 nm missed the measured one by 4 percentage points in the median, but by 19 to 28 in copper, TiN and AuAl₂, and in an earlier test by 38 in VN."}, "notes": ["The spectrum is that of independent particles, without local fields or spin–orbit coupling. The free electrons' damping isn't calculated, but taken as 0.1 eV. The transitions between bands are smeared by 0.1 eV, and their lifetimes, which would smooth peaks and dips, are left out.", "A reflectance is a flat surface's at normal incidence, and the colour is that of its mirror reflection in daylight. They and ε are means over polarisations. The film is free-standing and has that mean ε, and the sunlight is AM1.5G. The sphere is far smaller than the wavelength, and a value for a range is a mean over photon energy.", "The lowest plasmon is taken as the first energy at which ε₁ rises through zero with an ε₂ under 2, or under 5 if that zero is sharp. The strongest peak of energy loss can lie far higher. Over 8 eV ε₁ often grazes zero, so the plasmon can be many eV wide, and another zero could have counted. Its energy hasn't been tested against measurement."], "structure": {"cell": {"a": 4.61, "c": 15.936}, "sites": [["Ca", "2a", 0, 0, 0], ["Ca", "2a", 0, 0, 0.3502], ["Ca", "4b", 0, 0.5, 0.1552], ["Pt", "2a", 0, 0, 0.5288], ["Bi", "2a", 0, 0, 0.8008], ["O", "2a", 0, 0, 0.1459]], "relaxed_in": "r²SCAN+rVV10", "starting_structure": "a calculated one from the Alexandria database"}, "values": {"unscreened_plasma_energy_of_free_electrons_eV": 2.34, "least_unscreened_plasma_energy_over_polarisations_eV": 0.97, "polarisation_of_plasmon_and_onset": "across c", "lowest_plasmon_eV": 9.02, "interband_onset_eV": null, "reflectance_percent": {"450 nm": 38, "550 nm": 37, "633 nm": 32, "650 nm": 30}, "permittivity_at_633_nm": {"ε1": 13, "ε2": 3.6}, "interband_ε2": {"0.5 eV": 3.2, "0.75 eV": 3.1, "1 eV": 7.1, "1.25 eV": 5.9, "1.5 eV": 2.4, "2 eV": 4.9, "3 eV": 13, "5 eV": 6.5}, "colour_CIELAB": {"L*": 66, "a*": -1, "b*": -2, "C*": 3}, "sunlight_absorbed_by_an_opaque_piece_percent": 68, "daylight_through_a_10_nm_film_percent": 42, "width_of_hyperbolic_range_eV": 0.33, "absorption_of_a_small_sphere_in_water_um2_per_um3": {"400 to 700 nm": 9.1, "700 to 1350 nm": 7.0}, "mean_interband_ε2_from_800_to_2500_nm": 4.6}, "ground_state": {"method": "r²SCAN+rVV10", "program": "dft", "energy_above_hull_meV_per_atom": 106, "magnetic_order": "none"}, "notes_on_the_results": {"notes": ["The free electrons' plasma energy is 2.34 eV (2.8 across c and 1.0 along c). The plasmon is given for light polarised across c, where the crystal conducts best. That polarisation's ε₁ first rises through zero at 0.82 eV, but with an ε₂ of 5.9 that is too damped to count as a plasmon. The lowest zero that is sharp, or has little loss, is the plasmon at 9.02 eV. By axis, the lowest plasmons are: none under 8 eV (a zero at 0.82 eV is too damped) across c and 5.52 eV (a zero at 0.25 eV is too damped) along c.", "Up to 8 eV, the mean ε₂ of the transitions between bands has local peaks of 6.7 at 1.0 eV, 13 at 2.9 eV and 10 at 3.8 eV. For light polarised across c, the ε₂ of the transitions between bands is already over 1 at 0.3 eV, the lowest energy that is looked at, so no onset is given. A clear window, in which it stays under 1 just above the plasmon, is looked for only where the plasmon lies under 5 eV.", "At 633 nm, by axis, ε is 9.4 + 1.8i across c and 20 + 7.2i along c. Depending on the polarisation, it reflects 26% across c and 42% along c, a contrast of 16 points.", "Between 0.5 and 5 eV, a small sphere of it in water absorbs with its most prominent peak at 0.73 eV, where its cross-section for each volume is 11 μm² per μm³ and ε is −3.5 + 4.8i for the polarisation that absorbs most. By 5 eV that cross-section has risen further, to 65. The sphere's plasmon needs ε₁ near −3.5 and a small ε₂.", "From 0.37 eV to 0.70 eV the crystal is hyperbolic: ε₁ is negative for one polarisation and positive for another, and in both larger in size than ε₂. The loss matters least at 0.48 eV, where ε is −25 + 11i across c and 9.1 + 3.1i along c. Its lower end is set by the positive ε₁, and just beyond it ε is 5.6 + 5.7i along c. Its upper end is set by the negative ε₁, and just beyond it ε is −4.6 + 4.8i across c."]}, "run_times": {"this_property": ["r²SCAN+rVV10 single point with independent-particle optics (7 atoms, 400 k-points, 200-point k-mesh for the optics, 113 bands, k·p interpolation between the k-points): 83 s on 4 vCPUs (Intel Xeon)."]}}